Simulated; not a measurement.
{"formula": "Ca3AuSi3", "space_group": "C2/m", "property": "Mössbauer parameters", "of": {"nucleus": "197Au"}, "method": {"name": "r²SCAN", "program": "dft", "known_error": "Those of linear gold(I) were 11 to 38% too small, and those of square-planar gold(III) up to 1.9 mm/s off, most of all where the measured one is near zero."}, "notes": ["Spin–orbit coupling is left out, which can move the gradients at and beside Au. In our tests it moved some heavy elements' by next to nothing, and Bi's in Bi₂Se₃ by over half.", "The line was fitted to shifts from −1.47 to +2.45 mm/s, so one outside that range may be further off."], "caution": "The crystal's structure or ground state is in some doubt; see the notes after the results.", "values": {"sites": {"Au": {"isomer_shift_mm_per_s": null, "quadrupole_splitting_mm_per_s": 4.87, "Vzz_1e21_V_per_m2": 45.9, "asymmetry": 0.01, "Vzz_axis": "at 90° to its shortest bond (to Si)"}}}, "structure": {"cell": {"a": 10.727, "b": 4.42, "c": 14.437, "beta": 112.46}, "sites": [["Ca", "4i", 0.067, 0, 0.386], ["Ca", "4i", 0.0994, 0, 0.9231], ["Ca", "4i", 0.2564, 0, 0.2222], ["Au", "4i", 0.225, 0, 0.6214], ["Si", "4i", 0.385, 0, 0.4512], ["Si", "4i", 0.3963, 0, 0.9261], ["Si", "4i", 0.4486, 0, 0.7766]], "relaxed_in": "r²SCAN", "starting_structure": "a guess, made by putting other elements into a known structure and scaling its cell"}, "ground_state": {"method": "r²SCAN", "program": "dft", "energy_above_hull_meV_per_atom": 6, "magnetic_order": "none"}, "notes_on_the_results": {"notes": ["The parameters are for atoms at rest. Velocities are for the γ ray of 77.3 keV. The splitting has the sign of eQVzz, for the ground level's tabulated quadrupole moment Q of +547 mb (Stone, IAEA, INDC(NDS)-0833, 2021).", "At Au the isomer shift comes out as +4.20 mm/s.", "By Löwdin's projections in the DFT code, Au's d orbitals hold 9.59 electrons, and dxy + dx²−y² − (dxz + dyz)/2 − dz² is −0.06, with z along the axis of Vzz. These counts move charge from anions to cations, so they compare only between sites with like neighbours, and to about 0.03 electron. A positive imbalance makes Vzz more positive, but uneven p orbitals, which aren't counted, often outweigh it.", "The isomer shift is against a source in Pt, from the density at the nucleus by a straight line that is fitted to the measured shifts of 12 sites. It misses those by nearly a fifth of their range, so the shift isn't given as a value.", "The remaining notes are on the crystal's structure and ground state.", "The crystal's relaxation moved far from the starting structure."]}, "run_times": {"this_property": ["r²SCAN single point with electric field gradients (14 atoms, 735 k-points): 3.3 min on 4 vCPUs (Intel Xeon).", "r²SCAN single point with electric field gradients on a coarser k-mesh as a check (14 atoms, 288 k-points): 68 s on 4 vCPUs (Intel Xeon).", "r²SCAN single point (14 atoms, 288 k-points): 15 s on 16 vCPUs (AMD EPYC).", "Together these used 22 vCPU-minutes."]}}